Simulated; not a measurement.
{"material": "amorphous SiO₂/largely crystalline HfO₂ with an oxide layer of 75% Sc and 25% Ag", "family": "dipole layers between amorphous silica and largely crystalline hafnia", "design": {"dopant": "Sc", "codopant": "Ag", "share": 25}, "added_cations_1e14_per_cm2": {"Ag": 1.81, "Sc": 5.44}, "method": "Learned potentials made this structure. NEP89 quenched the two films, and PET-MAD relaxed them, and then, with every mass set to 25 u, melted the middle of the stack at 5000 K, held it at 3200 K for 4.5 ps, cooled it to 1400 K in 9 ps and then to 100 K, and relaxed it. r²SCAN at 500 eV (PAW, Γ point, dipole correction) then relaxed it for up to 12 steps, towards 0.12 eV/Å. Atoms tagged 0 stayed where the potentials put them, and those tagged 2 moved as one body. The undoped stacks' and crystalline oxides' values were calculated beforehand in the DFT code, with the same PAW files. A threshold shift is the vacuum step of a blank, which is the same stack with a layer of HfO₂, less this stack's.", "check_against_measurements": "This method missed its check: for six elements, differences between mean shifts were 0.32 V off, where 0.25 was allowed and predicting no change gives 0.44. That supports a large change's direction, and not its size. The other quantities are unchecked. No measured shift was compared for Ag. Measured with Sc alone, in other stacks: −0.05 V for a whole film of its oxide, with fixed charge taken out (Adachi et al., ECS Transactions 11(4), 157, 2007).", "limits": "There is no silicon channel, gate metal or fixed charge, and the layer was put at the interface by hand. The potentials have no explicit long-range electrostatics. PET-MAD's energies favour large dipoles more than r²SCAN's do, so it probably exaggerates differences between layers. The slab's free faces can set its gap. The melt's height is fixed by an assumed volume for each oxide, which the added thickness mostly repeats.", "note": "This is one small glass. Its step scatters from glass to glass by 0.6 to 1.2 V, depending on the layer, so only the mean of many is a prediction. A state's shares are as the DFT code divides it among the atoms, and another division would give other shares.", "zero_of_the_shifts": "The blank only adds HfO₂ to HfO₂, which should shift nothing, yet its vacuum step lies 0.26 ± 0.05 V from that of the stack with no layer, for an unknown cause. So the zero of these shifts is unsure by about that much, and those from the blank were mostly more negative than the measured ones.", "threshold_shift_of_all_cells_V": {"mean": -0.388, "standard_error": 0.074, "cells": 125, "mean_from_the_stack_with_no_layer": -0.122}, "r2SCAN": {"vacuum_step_hafnia_less_silica_eV": -1.35, "slab_gap_eV": 2.993, "highest_filled_state_shares": {"O": 0.46, "Si": 0.03, "Hf": 0.0, "Sc": 0.0, "Ag": 0.51}, "lowest_empty_state_shares": {"O": 0.41, "Si": 0.0, "Hf": 0.57, "Sc": 0.0, "Ag": 0.01}, "threshold_shift_V": -0.15, "largest_force_left_eV_per_angstrom": 0.079, "dopants": {"Ag": {"effective_coordination_number": 4.07, "oxygen_bond_angstrom": 2.385, "share_of_its_oxygens_on_Si": 0.56, "share_of_its_oxygens_on_Hf": 0.67}, "Sc": {"effective_coordination_number": 4.59, "oxygen_bond_angstrom": 2.039, "share_of_its_oxygens_on_Si": 0.71, "share_of_its_oxygens_on_Hf": 0.46}}, "Si_O_Si_bridges": 38, "oxygens_on_one_Si": 20, "O_O_bonds": 0}, "structure_from_the_learned_potentials": {"cell_angstrom": [10.5, 10.5, 29.0], "elements": "O Si O O O O Si O O O Si O O O Si O O Si O Si O Si O O O Si O Si Si O Si Si O O O O Si O O O O O Si O O O O O Si Si Si Si O O O O O O O O Si O O Si Si Si O O Si O Si O O Hf O Hf Hf Hf Hf O Hf O Hf Hf O O Hf O Hf O Hf O Hf O O Hf O O O Hf O Hf O O O O O O O O O O Hf O O O O O O O O O O O Hf Hf Hf O Hf O O Hf O O O O Hf O Hf O Hf O O O O O Sc Sc Sc Sc O Ag O Sc O O Sc O Ag O O O", "tags": "010100001001101001000101011101000010001111011110110101011011111010010011112211221221121212112222111112212221122121222111122212211112121112222121111111111111111111", "positions_angstrom": [[2.121, 7.28, 5.399], [5.884, 0.131, 12.97], [10.264, 1.556, 8.134], [6.671, 6.421, 13.05], [2.691, 8.242, 7.888], [8.355, 8.876, 6.954], [4.831, 10.38, 6.283], [0.05, 10.174, 6.173], [5.049, 1.498, 13.332], [6.27, 8.581, 8.521], [0.687, 0.964, 6.91], [2.7, 8.909, 11.679], [1.276, 2.262, 10.114], [10.127, 7.461, 5.77], [1.847, 7.523, 11.63], [0.096, 8.623, 8.186], [5.405, 4.219, 6.549], [5.676, 7.239, 9.447], [1.073, 3.748, 7.739], [0.381, 2.865, 8.893], [3.674, 9.359, 5.704], [9.612, 4.14, 11.237], [3.021, 3.514, 5.876], [0.499, 7.781, 12.586], [0.8, 4.905, 5.415], [5.479, 3.039, 12.928], [7.428, 5.186, 16.066], [3.021, 4.188, 15.862], [0.868, 6.426, 5.983], [6.603, 2.963, 11.756], [1.425, 3.586, 6.164], [3.498, 0.993, 8.505], [4.831, 1.484, 5.809], [4.603, 10.494, 7.875], [10.192, 10.179, 11.868], [6.742, 6.724, 6.792], [9.913, 8.779, 6.724], [4.023, 2.496, 8.107], [3.414, 0.282, 9.986], [4.22, 3.836, 12.371], [7.786, 1.255, 9.985], [8.618, 5.371, 11.52], [6.857, 8.356, 7.036], [4.389, 8.005, 10.069], [5.152, 7.337, 16.087], [9.806, 3.875, 9.632], [6.837, 6.916, 10.473], [1.055, 6.288, 7.601], [8.972, 9.066, 15.789], [7.669, 6.659, 11.838], [1.317, 7.613, 8.491], [9.76, 8.887, 12.712], [0.813, 2.128, 5.76], [0.501, 1.691, 16.048], [2.126, 0.716, 7.653], [7.398, 0.625, 12.577], [9.606, 5.318, 14.509], [6.137, 9.443, 6.04], [9.161, 2.608, 11.834], [1.39, 7.306, 10.068], [3.963, 9.44, 10.792], [0.49, 4.374, 12.023], [9.588, 9.221, 14.295], [5.452, 5.758, 7.162], [7.696, 1.793, 11.446], [3.242, 7.932, 6.371], [4.287, 6.706, 6.555], [5.214, 9.926, 11.66], [4.372, 2.923, 6.564], [5.309, 5.519, 8.769], [8.88, 4.494, 15.631], [8.527, 8.039, 12.084], [7.93, 7.846, 15.847], [7.848, 5.647, 18.189], [2.5, 3.434, 21.58], [4.251, 4.848, 22.066], [2.234, 7.411, 19.811], [9.857, 2.352, 17.498], [4.25, 10.095, 22.079], [6.005, 5.96, 21.786], [2.099, 1.245, 15.086], [9.499, 3.43, 21.584], [0.75, 4.846, 22.066], [4.469, 6.203, 17.574], [1.373, 7.145, 15.429], [2.5, 0.708, 21.783], [9.554, 9.017, 19.096], [4.249, 8.722, 23.551], [1.72, 8.824, 16.383], [7.746, 3.473, 23.538], [5.737, 8.497, 19.573], [4.255, 5.196, 15.648], [9.501, 2.18, 23.168], [2.5, 8.682, 21.596], [4.247, 3.476, 23.537], [0.751, 10.094, 22.079], [6.043, 3.76, 14.286], [10.216, 8.985, 16.914], [2.664, 7.548, 17.787], [2.351, 3.774, 19.302], [6.316, 6.925, 18.383], [7.752, 4.846, 22.069], [0.75, 6.28, 23.597], [4.2, 7.179, 19.65], [4.251, 1.037, 23.596], [5.997, 3.436, 21.582], [5.998, 8.683, 21.596], [1.769, 1.982, 13.198], [7.491, 4.658, 19.854], [0.751, 1.036, 23.598], [0.753, 3.474, 23.536], [9.054, 7.138, 18.726], [2.501, 7.427, 23.175], [4.228, 4.627, 19.986], [7.756, 6.28, 23.599], [9.5, 0.703, 21.788], [6.002, 0.708, 21.785], [0.718, 2.838, 18.811], [9.547, 4.546, 17.178], [5.721, 4.437, 17.728], [0.909, 8.991, 19.69], [9.502, 5.958, 21.781], [9.498, 8.68, 21.594], [4.25, 6.281, 23.595], [5.799, 3.393, 19.473], [7.749, 10.094, 22.081], [6.001, 2.184, 23.166], [8.544, 2.925, 15.509], [7.336, 0.639, 18.15], [3.753, 2.398, 18.91], [1.952, 4.463, 14.652], [2.501, 2.184, 23.165], [2.803, 0.022, 17.045], [2.499, 5.96, 21.781], [4.251, 9.905, 19.912], [5.723, 1.336, 16.825], [4.281, 0.64, 18.208], [7.751, 1.035, 23.601], [9.502, 7.426, 23.175], [0.751, 8.721, 23.551], [6.002, 7.429, 23.177], [7.785, 2.615, 17.936], [7.746, 8.72, 23.552], [7.651, 9.608, 19.773], [5.781, 9.595, 17.873], [8.003, 10.286, 16.3], [0.508, 1.47, 11.77], [6.251, 8.995, 15.931], [5.976, 5.869, 14.734], [6.522, 3.034, 16.173], [6.024, 1.417, 19.427], [0.561, 6.197, 17.411], [9.395, 0.546, 18.468], [0.811, 6.093, 13.949], [3.402, 2.63, 15.807], [2.381, 6.211, 12.394], [2.355, 3.994, 12.657], [5.831, 9.62, 14.183], [8.816, 9.945, 9.55], [1.952, 9.824, 14.72], [1.321, 5.582, 19.754], [2.703, 4.67, 17.432]]}, "structure_after_r2SCAN": {"cell_angstrom": [10.5, 10.5, 29.0], "elements": "O Si O O O O Si O O O Si O O O Si O O Si O Si O Si O O O Si O Si Si O Si Si O O O O Si O O O O O Si O O O O O Si Si Si Si O O O O O O O O Si O O Si Si Si O O Si O Si O O Hf O Hf Hf Hf Hf O Hf O Hf Hf O O Hf O Hf O Hf O Hf O O Hf O O O Hf O Hf O O O O O O O O O O Hf O O O O O O O O O O O Hf Hf Hf O Hf O O Hf O O O O Hf O Hf O Hf O O O O O Sc Sc Sc Sc O Ag O Sc O O Sc O Ag O O O", "tags": "010100001001101001000101011101000010001111011110110101011011111010010011112211221221121212112222111112212221122121222111122212211112121112222121111111111111111111", "positions_angstrom": [[2.121, 7.28, 5.399], [5.926, 0.177, 12.833], [10.264, 1.556, 8.134], [6.703, 6.528, 12.93], [2.691, 8.242, 7.888], [8.355, 8.876, 6.954], [4.831, 10.38, 6.283], [0.05, 10.174, 6.173], [5.096, 1.553, 13.157], [6.27, 8.581, 8.521], [0.687, 0.964, 6.91], [2.757, 8.901, 11.663], [1.304, 2.296, 10.102], [10.127, 7.461, 5.77], [1.91, 7.522, 11.596], [0.096, 8.623, 8.186], [5.405, 4.219, 6.549], [5.696, 7.217, 9.42], [1.073, 3.748, 7.739], [0.381, 2.865, 8.893], [3.674, 9.359, 5.704], [9.644, 4.142, 11.207], [3.021, 3.514, 5.876], [0.564, 7.775, 12.545], [0.8, 4.905, 5.415], [5.555, 3.087, 12.766], [7.493, 5.197, 15.908], [3.1, 4.187, 15.718], [0.868, 6.426, 5.983], [6.659, 2.993, 11.582], [1.425, 3.586, 6.164], [3.498, 0.993, 8.505], [4.831, 1.484, 5.809], [4.603, 10.494, 7.875], [10.268, 10.159, 11.736], [6.742, 6.724, 6.792], [9.913, 8.779, 6.724], [4.023, 2.496, 8.107], [3.397, 0.266, 9.973], [4.301, 3.917, 12.255], [7.84, 1.275, 9.849], [8.658, 5.371, 11.498], [6.857, 8.356, 7.036], [4.407, 7.964, 10.059], [5.21, 7.343, 15.899], [9.81, 3.889, 9.602], [6.931, 6.891, 10.354], [1.055, 6.288, 7.601], [9.019, 9.076, 15.652], [7.733, 6.685, 11.736], [1.317, 7.613, 8.491], [9.834, 8.885, 12.602], [0.813, 2.128, 5.76], [0.583, 1.679, 15.904], [2.126, 0.716, 7.653], [7.442, 0.652, 12.442], [9.645, 5.37, 14.363], [6.137, 9.443, 6.04], [9.201, 2.597, 11.761], [1.402, 7.308, 10.058], [3.996, 9.423, 10.743], [0.52, 4.374, 11.987], [9.618, 9.265, 14.162], [5.452, 5.758, 7.162], [7.744, 1.812, 11.307], [3.242, 7.932, 6.371], [4.287, 6.706, 6.555], [5.278, 9.929, 11.544], [4.372, 2.923, 6.564], [5.309, 5.519, 8.769], [8.952, 4.519, 15.481], [8.613, 8.052, 11.941], [7.989, 7.846, 15.706], [7.882, 5.712, 18.006], [2.535, 3.522, 21.387], [4.286, 4.936, 21.873], [2.308, 7.485, 19.635], [9.927, 2.378, 17.332], [4.285, 10.183, 21.887], [6.04, 6.048, 21.593], [2.197, 1.23, 14.976], [9.534, 3.518, 21.391], [0.785, 4.933, 21.873], [4.514, 6.24, 17.394], [1.424, 7.137, 15.346], [2.535, 0.796, 21.591], [9.6, 9.068, 18.935], [4.284, 8.809, 23.358], [1.766, 8.842, 16.233], [7.781, 3.56, 23.346], [5.772, 8.562, 19.391], [4.335, 5.187, 15.492], [9.536, 2.267, 22.975], [2.534, 8.77, 21.403], [4.282, 3.564, 23.344], [0.786, 10.181, 21.887], [6.159, 3.786, 14.112], [10.264, 9.009, 16.764], [2.802, 7.613, 17.624], [2.402, 3.828, 19.131], [6.342, 6.98, 18.205], [7.787, 4.934, 21.877], [0.785, 6.368, 23.404], [4.26, 7.242, 19.558], [4.286, 1.125, 23.404], [6.032, 3.523, 21.389], [6.033, 8.771, 21.404], [1.873, 1.99, 13.091], [7.538, 4.733, 19.675], [0.786, 1.123, 23.405], [0.788, 3.562, 23.344], [9.074, 7.199, 18.57], [2.536, 7.514, 22.982], [4.276, 4.699, 19.794], [7.791, 6.367, 23.407], [9.535, 0.79, 21.596], [6.037, 0.796, 21.593], [0.782, 2.869, 18.647], [9.612, 4.582, 17.024], [5.795, 4.48, 17.559], [0.962, 9.049, 19.491], [9.537, 6.046, 21.589], [9.533, 8.767, 21.402], [4.285, 6.369, 23.402], [5.844, 3.453, 19.295], [7.784, 10.181, 21.889], [6.036, 2.271, 22.974], [8.647, 2.947, 15.349], [7.391, 0.69, 17.98], [3.8, 2.46, 18.734], [2.025, 4.442, 14.52], [2.536, 2.272, 22.973], [2.887, 0.048, 16.838], [2.534, 6.048, 21.588], [4.285, 9.975, 19.717], [5.794, 1.377, 16.646], [4.339, 0.713, 18.016], [7.786, 1.122, 23.408], [9.537, 7.514, 22.982], [0.786, 8.809, 23.358], [6.037, 7.517, 22.984], [7.85, 2.652, 17.753], [7.781, 8.808, 23.36], [7.688, 9.67, 19.599], [5.818, 9.646, 17.694], [8.043, 10.288, 16.16], [0.556, 1.462, 11.738], [6.3, 9.005, 15.787], [6.04, 5.882, 14.581], [6.598, 3.061, 16.006], [6.064, 1.477, 19.238], [0.584, 6.254, 17.316], [9.45, 0.592, 18.296], [0.892, 6.066, 13.856], [3.489, 2.631, 15.696], [2.442, 6.196, 12.323], [2.42, 3.973, 12.506], [5.858, 9.702, 14.072], [8.85, 9.933, 9.523], [1.98, 9.818, 14.564], [1.382, 5.653, 19.561], [2.768, 4.709, 17.269]]}, "run_times": ["melt and quench of 2 cells with the learned potential PET-MAD, 64 runs (162 atoms): 1,986 to 4,595 s each on 4 vCPUs (AMD EPYC, Intel Xeon).", "r²SCAN relaxation, 125 runs (162 atoms): 136 to 668 s each on 16 vCPUs (AMD EPYC, Intel Xeon).", "HSE06 single point, 4 runs (162 atoms): 524 to 683 s each on 16 vCPUs (AMD EPYC)."]}